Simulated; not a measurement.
{"formula": "Be3(AsO4)2·2H2O", "space_group": "C2/c", "property": "Bader charges", "method": {"name": "r²SCAN, with Bader's analysis of the density", "program": "our DFT code", "known_error": "In our tests on over 100 crystals, our DFT code's and VASP's mean charges of an element differed by 0.01 e in the median, and by about 0.3 e at most, in perchlorates, where our DFT code's match a calculation with all the electrons."}, "notes": ["Sites are numbered by element in the order of the structure's list, and are given only where an element's atoms differ by 0.05 e or more.", "A Bader charge is not an oxidation state: in a salt it's usually smaller, and in an alloy it also counts how the atoms share the space.", "Our own script averages the atoms' charges, and gives any maximum of the density on a bond between two like atoms of a non-metal or metalloid to those atoms.", "The remaining notes are on the crystal's structure and ground state.", "The gap in r²SCAN is typically 20 to 30% too narrow, by our tests."], "structure": {"cell": {"a": 16.351, "b": 4.655, "c": 9.877, "beta": 93.78}, "sites": [["Be", "4e", 0, 0.1916, 0.25], ["Be", "8f", 0.2472, 0.0543, 0.1611], ["H", "8f", 0.0647, 0.3983, 0.6909], ["H", "8f", 0.0935, 0.3316, 0.1052], ["As", "8f", 0.1545, 0.0522, 0.4018], ["O", "8f", 0.0479, 0.418, 0.1519], ["O", "8f", 0.0609, 0.0224, 0.8337], ["O", "8f", 0.1645, 0.0751, 0.0606], ["O", "8f", 0.1764, 0.4024, 0.3995], ["O", "8f", 0.2244, 0.1108, 0.8021]], "relaxed_in": "r²SCAN", "starting_structure": "a measured one from the Crystallography Open Database"}, "values": {"mean_charges_e": {"Be": 1.77, "H": 0.65, "As": 2.89, "O": -1.37}, "charges_of_unlike_sites_e": {"O1": -1.32, "O2": -1.35, "O3": -1.35, "O4": -1.37, "O5": -1.45}, "mean_basin_volumes_Å3": {"Be": 1.4, "H": 2.0, "As": 7.4, "O": 16.1}}, "ground_state": {"method": "r²SCAN", "program": "our DFT code", "energy_above_hull_meV_per_atom": 0, "magnetic_order": "none"}, "run_times": {"this_property": ["Our DFT code, r²SCAN single point with Bader charges (38 atoms, 108 k-points): 15 s on 16 vCPUs (AMD EPYC)."]}}